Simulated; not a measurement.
{"material": "amorphous SiO₂/largely crystalline HfO₂ with an oxide layer of 75% B and 25% Nb", "family": "dipole layers between amorphous silica and largely crystalline hafnia", "design": {"dopant": "Nb", "codopant": "B", "share": 75}, "added_cations_1e14_per_cm2": {"B": 5.44, "Nb": 1.81}, "method": "Learned potentials made this structure. NEP89 quenched the two films, and PET-MAD relaxed them, and then, with every mass set to 25 u, melted the middle of the stack at 5000 K, held it at 3200 K for 4.5 ps, cooled it to 1400 K in 9 ps and then to 100 K, and relaxed it. r²SCAN at 500 eV (PAW, Γ point, dipole correction) then relaxed it for up to 12 steps, towards 0.12 eV/Å. Atoms tagged 0 stayed where the potentials put them, and those tagged 2 moved as one body. The undoped stacks' and crystalline oxides' values were calculated beforehand in the DFT code, with the same PAW files. A threshold shift is the vacuum step of a blank, which is the same stack with a layer of HfO₂, less this stack's.", "check_against_measurements": "This method missed its check: for six elements, differences between mean shifts were 0.32 V off, where 0.25 was allowed and predicting no change gives 0.44. That supports a large change's direction, and not its size. The other quantities are unchecked. No measured shift was compared for B. No measured shift was compared for Nb.", "limits": "There is no silicon channel, gate metal or fixed charge, and the layer was put at the interface by hand. The potentials have no explicit long-range electrostatics. PET-MAD's energies favour large dipoles more than r²SCAN's do, so it probably exaggerates differences between layers. The slab's free faces can set its gap. The melt's height is fixed by an assumed volume for each oxide, which the added thickness mostly repeats.", "note": "This is one small glass. Its step scatters from glass to glass by 0.6 to 1.2 V, depending on the layer, so only the mean of many is a prediction. A state's shares are as the DFT code divides it among the atoms, and another division would give other shares.", "zero_of_the_shifts": "The blank only adds HfO₂ to HfO₂, which should shift nothing, yet its vacuum step lies 0.26 ± 0.05 V from that of the stack with no layer, for an unknown cause. So the zero of these shifts is unsure by about that much, and those from the blank were mostly more negative than the measured ones. This layer's mean shift is negative from the blank and positive from the stack with no layer, so the calculation doesn't show which way it moves a threshold.", "threshold_shift_of_all_cells_V": {"mean": -0.099, "standard_error": 0.079, "cells": 126, "mean_from_the_stack_with_no_layer": 0.168}, "r2SCAN": {"vacuum_step_hafnia_less_silica_eV": -0.556, "slab_gap_eV": 3.286, "highest_filled_state_shares": {"O": 0.95, "Si": 0.0, "Hf": 0.05, "B": 0.0, "Nb": 0.0}, "lowest_empty_state_shares": {"O": 0.34, "Si": 0.01, "Hf": 0.07, "B": 0.01, "Nb": 0.58}, "threshold_shift_V": -0.192, "largest_force_left_eV_per_angstrom": 0.321, "dopants": {"B": {"effective_coordination_number": 2.97, "oxygen_bond_angstrom": 1.376, "share_of_its_oxygens_on_Si": 0.25, "share_of_its_oxygens_on_Hf": 0.5}, "Nb": {"effective_coordination_number": 4.64, "oxygen_bond_angstrom": 1.909, "share_of_its_oxygens_on_Si": 0.2, "share_of_its_oxygens_on_Hf": 0.6}}, "Si_O_Si_bridges": 45, "oxygens_on_one_Si": 6, "O_O_bonds": 0}, "structure_from_the_learned_potentials": {"cell_angstrom": [10.5, 10.5, 29.0], "elements": "O Si Si O Si Si O O O O O O O O Si Si O Si O O Si O Si O O O O O O O O O Si Si Si Si O Si O O O O O O O O O Si Si Si O O Si O Si Si Si O O Si O Si O O O O O O O O Si O O O O Hf O Hf Hf O O Hf O O Hf O O O O O O O O O Hf O O O O Hf Hf O Hf Hf Hf O O Hf O Hf O O Hf Hf Hf O Hf O Hf Hf O Hf O O O O O O O O O O O O Hf O O Hf O O Hf Hf O O B O O B Nb B O O O O O O O O B O O B Nb O O B", "tags": "0011110101001001111010101000011110000011100111111000010001011110000010012121122121112112222211121212122112222122222112121111111221211112222112121111111111111111111111", "positions_angstrom": [[3.792, 8.636, 7.7], [7.759, 6.128, 5.967], [8.68, 0.974, 8.739], [4.609, 7.718, 16.307], [10.285, 8.839, 8.826], [1.92, 9.623, 10.9], [2.529, 9.743, 5.771], [4.082, 5.129, 9.913], [0.84, 8.974, 7.574], [9.666, 7.356, 9.033], [9.82, 1.981, 8.102], [0.315, 0.647, 6.082], [0.491, 9.304, 10.209], [5.934, 2.507, 5.676], [5.158, 8.145, 8.441], [5.822, 0.11, 11.913], [8.139, 3.606, 11.821], [3.207, 1.045, 9.123], [5.788, 1.437, 12.838], [5.305, 6.587, 8.059], [2.269, 1.891, 11.882], [7.894, 6.068, 7.578], [4.976, 5.335, 11.27], [7.062, 10.428, 5.63], [6.359, 3.197, 9.755], [6.581, 5.103, 5.518], [7.075, 1.338, 7.828], [5.059, 8.904, 5.393], [7.426, 7.683, 5.558], [5.035, 8.242, 10.028], [2.58, 8.242, 11.438], [5.552, 0.596, 10.423], [7.426, 4.212, 10.467], [0.003, 4.905, 6.106], [1.467, 10.311, 6.855], [2.9, 5.617, 5.9], [6.392, 8.9, 7.698], [5.436, 4.038, 5.984], [4.93, 4.047, 12.243], [4.549, 6.699, 12.049], [7.856, 1.321, 10.018], [0.161, 3.307, 5.952], [8.515, 2.015, 5.78], [6.52, 5.507, 10.81], [1.546, 0.717, 15.908], [1.759, 0.332, 11.981], [2.801, 2.11, 10.336], [7.624, 9.347, 13.514], [6.138, 1.621, 9.319], [7.073, 1.446, 6.21], [10.377, 5.223, 7.704], [4.625, 1.343, 8.408], [3.629, 8.592, 6.064], [8.707, 4.79, 9.654], [6.535, 8.962, 6.059], [9.963, 1.967, 6.482], [4.356, 5.309, 8.323], [3.367, 2.221, 13.049], [9.2, 5.596, 5.384], [4.915, 2.751, 13.225], [3.041, 10.109, 9.851], [4.212, 8.17, 11.438], [9.104, 9.942, 8.509], [1.372, 5.433, 5.432], [4.016, 4.548, 5.313], [2.956, 5.472, 7.525], [5.168, 4.098, 7.599], [2.117, 0.875, 7.929], [1.01, 2.911, 12.19], [3.246, 7.139, 5.492], [9.157, 5.873, 8.557], [7.273, 9.891, 12.043], [4.3, 7.336, 23.687], [0.761, 3.493, 15.785], [0.803, 10.15, 23.642], [6.198, 0.058, 19.56], [4.298, 8.942, 20.056], [0.802, 3.531, 22.152], [4.303, 8.782, 22.165], [7.366, 8.764, 16.395], [6.054, 4.946, 21.671], [2.341, 4.837, 19.616], [0.266, 6.383, 16.762], [2.624, 8.995, 18.005], [4.301, 3.53, 22.155], [9.799, 3.739, 17.858], [8.262, 0.882, 19.137], [6.054, 10.195, 21.681], [0.801, 4.896, 23.627], [7.8, 10.15, 23.642], [7.804, 4.897, 23.628], [2.552, 4.944, 21.672], [8.001, 3.574, 19.768], [9.548, 1.344, 16.745], [2.59, 10.364, 19.512], [7.799, 2.092, 23.683], [0.662, 6.218, 19.586], [7.799, 7.337, 23.686], [4.667, 9.505, 12.234], [6.051, 6.192, 23.257], [8.018, 2.541, 18.072], [4.3, 2.09, 23.686], [0.802, 8.784, 22.168], [1.032, 2.26, 17.404], [8.991, 7.751, 16.481], [2.553, 2.416, 21.87], [9.552, 7.669, 21.876], [7.802, 8.783, 22.166], [9.551, 10.196, 21.686], [9.828, 4.703, 16.063], [6.051, 7.669, 21.875], [2.551, 10.197, 21.683], [9.551, 6.191, 23.258], [9.55, 0.949, 23.267], [2.551, 6.192, 23.257], [0.952, 8.956, 20.033], [9.481, 5.015, 19.612], [0.802, 2.092, 23.682], [9.592, 9.985, 19.591], [6.051, 0.945, 23.264], [9.841, 8.626, 18.096], [1.151, 7.604, 18.284], [8.055, 6.378, 20.009], [3.03, 1.193, 17.531], [0.704, 3.739, 20.093], [8.809, 6.237, 14.959], [4.263, 1.027, 19.755], [9.551, 2.417, 21.872], [4.306, 10.148, 23.639], [5.509, 9.613, 17.907], [4.303, 4.896, 23.628], [2.963, 6.458, 18.54], [7.743, 9.176, 20.049], [0.78, 0.849, 18.986], [4.482, 7.762, 18.43], [9.552, 4.944, 21.67], [6.05, 2.417, 21.871], [7.8, 3.531, 22.153], [2.552, 7.67, 21.875], [4.141, 3.858, 19.961], [4.347, 2.667, 18.39], [2.552, 0.947, 23.265], [8.404, 10.499, 14.342], [0.802, 7.336, 23.686], [2.87, 0.53, 16.301], [8.656, 5.751, 12.651], [3.92, 10.46, 15.674], [0.109, 2.755, 13.2], [10.04, 0.363, 15.228], [8.842, 4.392, 12.672], [7.477, 3.467, 16.208], [8.466, 7.977, 13.416], [5.189, 3.686, 16.885], [2.418, 3.565, 18.044], [5.592, 3.238, 14.614], [6.142, 6.781, 18.628], [6.178, 9.128, 14.211], [8.323, 6.136, 17.733], [7.439, 6.468, 18.819], [6.171, 1.745, 18.278], [10.285, 9.046, 15.488], [6.094, 3.488, 15.894], [5.478, 9.233, 15.97], [10.489, 1.573, 13.826], [9.759, 3.846, 13.562], [8.64, 6.651, 13.662]]}, "structure_after_r2SCAN": {"cell_angstrom": [10.5, 10.5, 29.0], "elements": "O Si Si O Si Si O O O O O O O O Si Si O Si O O Si O Si O O O O O O O O O Si Si Si Si O Si O O O O O O O O O Si Si Si O O Si O Si Si Si O O Si O Si O O O O O O O O Si O O O O Hf O Hf Hf O O Hf O O Hf O O O O O O O O O Hf O O O O Hf Hf O Hf Hf Hf O O Hf O Hf O O Hf Hf Hf O Hf O Hf Hf O Hf O O O O O O O O O O O O Hf O O Hf O O Hf Hf O O B O O B Nb B O O O O O O O O B O O B Nb O O B", "tags": "0011110101001001111010101000011110000011100111111000010001011110000010012121122121112112222211121212122112222122222112121111111221211112222112121111111111111111111111", "positions_angstrom": [[3.792, 8.636, 7.7], [7.759, 6.128, 5.967], [8.667, 0.96, 8.717], [4.45, 7.118, 16.347], [10.276, 8.835, 8.81], [1.933, 9.524, 10.86], [2.529, 9.743, 5.771], [4.11, 5.093, 9.916], [0.84, 8.974, 7.574], [9.654, 7.357, 9.024], [9.82, 1.981, 8.102], [0.315, 0.647, 6.082], [0.478, 9.289, 10.192], [5.934, 2.507, 5.676], [5.158, 8.145, 8.441], [5.762, 0.02, 11.959], [8.159, 3.414, 11.745], [3.202, 1.013, 9.137], [5.729, 1.34, 12.891], [5.305, 6.587, 8.059], [2.215, 1.741, 11.931], [7.894, 6.068, 7.578], [4.978, 5.25, 11.304], [7.062, 10.428, 5.63], [6.374, 3.154, 9.735], [6.581, 5.103, 5.518], [7.075, 1.338, 7.828], [5.059, 8.904, 5.393], [7.426, 7.683, 5.558], [5.057, 8.214, 10.032], [2.572, 8.105, 11.318], [5.538, 0.558, 10.466], [7.447, 4.15, 10.465], [0.003, 4.905, 6.106], [1.467, 10.311, 6.855], [2.9, 5.617, 5.9], [6.392, 8.9, 7.698], [5.436, 4.038, 5.984], [4.9, 3.965, 12.284], [4.558, 6.632, 12.055], [7.836, 1.218, 10.012], [0.161, 3.307, 5.952], [8.515, 2.015, 5.78], [6.535, 5.414, 10.89], [1.326, 0.237, 16.106], [1.816, 0.157, 12.012], [2.742, 2.02, 10.383], [7.41, 9.018, 13.63], [6.136, 1.572, 9.349], [7.073, 1.446, 6.21], [10.377, 5.223, 7.704], [4.625, 1.343, 8.408], [3.629, 8.592, 6.064], [8.699, 4.782, 9.644], [6.535, 8.962, 6.059], [9.963, 1.967, 6.482], [4.356, 5.309, 8.323], [3.306, 2.15, 13.07], [9.2, 5.596, 5.384], [4.854, 2.662, 13.274], [3.035, 10.051, 9.81], [4.203, 8.087, 11.423], [9.105, 9.938, 8.46], [1.372, 5.433, 5.432], [4.016, 4.548, 5.313], [2.956, 5.472, 7.525], [5.168, 4.098, 7.599], [2.117, 0.875, 7.929], [0.863, 2.597, 12.296], [3.246, 7.139, 5.492], [9.157, 5.873, 8.557], [7.134, 9.678, 12.176], [4.113, 6.478, 23.872], [0.307, 2.848, 16.075], [0.616, 9.292, 23.827], [6.002, -0.742, 19.76], [4.12, 8.109, 20.206], [0.615, 2.672, 22.337], [4.116, 7.924, 22.35], [7.193, 8.323, 16.468], [5.868, 4.087, 21.855], [2.196, 4.079, 19.789], [0.007, 5.75, 16.969], [2.387, 8.232, 18.17], [4.115, 2.671, 22.339], [9.449, 3.143, 18.076], [8.031, 0.114, 19.352], [5.867, 9.337, 21.865], [0.614, 4.037, 23.812], [7.613, 9.291, 23.826], [7.617, 4.038, 23.812], [2.366, 4.086, 21.856], [7.823, 2.744, 20.048], [9.272, 0.715, 16.988], [2.375, 9.581, 19.688], [7.613, 1.234, 23.868], [0.494, 5.398, 19.803], [7.613, 6.478, 23.87], [4.563, 9.444, 12.233], [5.864, 5.334, 23.442], [7.782, 1.786, 18.289], [4.113, 1.232, 23.87], [0.615, 7.925, 22.352], [0.738, 1.696, 17.727], [8.825, 7.31, 16.494], [2.366, 1.557, 22.055], [9.365, 6.811, 22.06], [7.615, 7.925, 22.351], [9.364, 9.337, 21.87], [9.414, 4.177, 16.239], [5.864, 6.81, 22.059], [2.364, 9.338, 21.868], [9.364, 5.332, 23.442], [9.363, 0.09, 23.451], [2.365, 5.333, 23.442], [0.732, 8.151, 20.219], [9.33, 4.175, 19.859], [0.615, 1.234, 23.866], [9.388, 9.226, 19.766], [5.864, 0.086, 23.449], [9.658, 7.956, 18.204], [0.917, 6.823, 18.498], [8.013, 5.579, 19.604], [2.745, 0.444, 17.832], [0.584, 2.859, 20.194], [8.862, 5.854, 14.928], [4.068, 0.22, 19.959], [9.364, 1.558, 22.056], [4.119, 9.29, 23.824], [5.299, 8.897, 18.06], [4.116, 4.037, 23.812], [2.77, 5.714, 18.717], [7.551, 8.364, 20.224], [0.536, 0.084, 19.198], [4.267, 7.035, 18.49], [9.366, 4.086, 21.854], [5.863, 1.558, 22.056], [7.614, 2.673, 22.337], [2.366, 6.812, 22.06], [3.947, 3.032, 20.137], [4.139, 1.856, 18.558], [2.365, 0.088, 23.45], [8.208, 10.142, 14.486], [0.615, 6.478, 23.871], [2.608, -0.072, 16.533], [8.788, 5.485, 12.622], [3.67, 9.882, 15.904], [-0.048, 2.349, 13.296], [9.862, -0.023, 15.358], [8.862, 4.112, 12.673], [7.258, 2.887, 16.411], [8.249, 7.636, 13.493], [4.926, 2.79, 16.963], [2.262, 2.906, 18.145], [5.49, 3.117, 14.688], [5.897, 5.992, 18.604], [5.957, 8.761, 14.308], [7.856, 5.598, 17.261], [7.225, 5.725, 18.508], [5.964, 0.988, 18.49], [10.101, 8.66, 15.53], [5.9, 2.939, 16.027], [5.27, 8.675, 16.096], [10.354, 1.153, 13.899], [9.585, 3.43, 13.645], [8.638, 6.333, 13.674]]}, "run_times": ["melt and quench of 2 cells with the learned potential PET-MAD, 64 runs (166 atoms): 2,622 to 7,358 s each on 4 vCPUs (AMD EPYC, Intel Xeon).", "r²SCAN relaxation, 128 runs (166 atoms): 108 to 1,376 s each on 16 vCPUs (AMD EPYC, Intel Xeon).", "HSE06 single point, 4 runs (166 atoms): 600 to 848 s each on 16 vCPUs (AMD EPYC, Intel Xeon)."]}